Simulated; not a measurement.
{"step": "Al(CH3CH(CH2)CH3)3* + RuF5* → Al(CH3CH(CH2)CH3)3F* + RuF4*", "abbreviations": {"CH3CH(CH2)CH3": "isobutyl, C4H9"}, "face": "RuAl(110)", "about": "Part of a network of reactions for the thermal atomic layer deposition of RuAl on itself. The slab was cut from the crystal at rev-vdW-DF2's lattice (a = 2.993 Å), and is 6.3 Å thick, with its lowest 50% of atoms held and Al and Ru outermost. In rev-vdW-DF2 its surface energy is 42% above that of the lowest face that was tried, (100), at chemical potentials midway between those of the film's equilibria with its two neighbouring solids. In rev-vdW-DF2's tests of this slab with Cl, CO and an adatom, a finer k-mesh than the energies' moved an energy of adsorption by up to 0.007 eV (0.4%), a wider cell (where the site was the same) by 0.01 eV (0.6%), and more held layers by 0.05 eV (2.7%), where the percentages are of those energies' mean size. The clean slab has no moment in rev-vdW-DF2, but r²SCAN+rVV10 has a magnetic state that is 1 meV an atom lower, which isn't used.", "method": "Plane-wave PAW DFT in our DFT code. rev-vdW-DF2 made the structures and vibrations, from starts that learned potentials proposed, and r²SCAN+rVV10, optB88-vdW and RPBE are single points on those structures. optB88-vdW is close kin to rev-vdW-DF2, so their agreement shows little, and RPBE has no dispersion, so it binds large fragments too weakly. A star marks what is adsorbed. Each fragment is alone in its cell on a clean face, where a film that grows is crowded and rough. Energies are electronic, with no zero-point energy unless they say so. The slab is Al56Ru56, with its lowest 56 atoms held, in a cell of 1.77 nm² by 25 Å, with a dipole correction. Its k-mesh is 2×2 shifted for structures and 3×3 shifted for energies, which are extrapolated from a Gaussian smearing of 0.2 eV. Each energy had a search for lower electronic states. rev-vdW-DF2's also tested for a magnet, and the other methods have spin only where it found one. Wavenumbers are with the slab held still, so by the reduced mass the stretch of a bond to one of its atoms is too low, by up to about half where that atom is much the lighter. Reactants and products are each at their lowest found, and apart, from runs that aren't among those timed here. For a metal complex that any cycle doses, a whole silane, H2, O2, O3 and N2O, that is only among the forms in which it lands from the gas. Atoms count as bonded within 1.22 times the sum of their covalent radii plus 0.1 Å, and hollows of different stacking aren't told apart.", "search": "The learned potential PET-MAD began 18 scans and 40 guesses with the bonds half made, and refined the lowest, which it also tried at 24 other places. Another learned potential climbed from 32 copies of the lowest tops. DFT tried 3 of the lowest paths, and a lower one may exist. Moves between sites and conformers are taken to be faster than the step. One calculator jumped between all these structures, which is the likely cause of any warning on its trajectory's energy.", "known_errors": ["Against 15 barriers of small molecules on Ru, Rh, Ir and NiAl, derived from measurements (three are those of functionals that match molecular beams, one of them RPBE), the mean absolute error was 0.41 eV (46% of the mean size) in rev-vdW-DF2, 0.50 (55%) in r²SCAN+rVV10, 0.35 (39%) in optB88-vdW and 0.16 (18%) in RPBE. On average rev-vdW-DF2 put the 7 from the gas 0.56 eV (77%) too low, the 5 splittings on the surface 0.29 eV (31%) too low and the 3 recombinations 0.28 eV (22%) too high. In rev-vdW-DF2, 29 differences between them of over 0.2 eV (0.87 on average) were 58% off, and 86% had the right sign. So rev-vdW-DF2 missed our pass mark (0.2 eV and 25%, with differences under 50% off and 85% right in sign). RPBE met it. Trends between faces are barely tested. No measured case had a halogen, a precursor or a large ligand, or was on Mo or a silicide.", "In all 26 whole reactions that were checked against tabulated enthalpies (of metal halides, carbonyls and RuO₄), all four methods put the way from the gaseous precursor to the film too far uphill, by a mean 1.6 to 1.9 eV a molecule (47% to 57% of the mean size). Their spread doesn't show this error, and how it's shared among the steps is unknown.", "A random 162 steps were searched again on PET-MAD alone, about three times as hard and from another seed. In rev-vdW-DF2 its top was over 0.1 eV lower (about 14% of a typical barrier) in 24, and that much higher in 11. Only 10 of the lower ones were converged saddles that lead to the products, and those were at most 0.5 eV lower.", "As a test of the program alone, VASP made r²SCAN+rVV10 single points on the same structures for 1099 steps of smaller fragments without spin. Its barriers differed from our DFT code's by a mean 0.004 eV (0.6% of their mean size), and by at most 0.03."], "outcome": "The top is a saddle that was converged on DFT's forces, with a negative curvature along its mode. DFT relaxations from its two sides gave the structures before and after it. Those could stop at 0.05 eV/Å, so either may be a shelf and no true minimum.", "top_above_the_reactants_eV": {"rev-vdW-DF2": 0.39, "r²SCAN+rVV10": 0.36, "optB88-vdW": 0.36, "RPBE": 0.73, "range": "0.37 eV, 80% of their mean size (0.03 eV without RPBE)"}, "reaction_energy_eV": {"rev-vdW-DF2": -0.77, "r²SCAN+rVV10": -0.67, "optB88-vdW": -1.03, "RPBE": -0.9, "range": "0.36 eV, 43% of their mean size (0.36 eV without RPBE)", "signs": "agree"}, "rates": {"about": "By transition-state theory, at kT/h over the highest in free energy of the top and the two sides, with no tunnelling, diffusion or count of equivalent paths. Where two fragments meet, a constant is per site, and is to be multiplied by both coverages. The adsorbate's atoms vibrate harmonically on a rigid slab, with imaginary modes and those under 50 cm⁻¹ raised to that, which understates the entropy of what is loosely bound.", "°C": [200, 300, 400], "forward": {"rev-vdW-DF2_zero_point_change_to_the_top_eV": 0.01, "rev-vdW-DF2_prefactor_over_the_top_at_300_°C_per_s": "8.5e+11", "log10_rate_constant_per_s": {"rev-vdW-DF2": [7.7, 8.4, 9.0], "r²SCAN+rVV10": [8.0, 8.7, 9.2], "optB88-vdW": [8.0, 8.7, 9.1], "RPBE": [4.1, 5.5, 6.4], "range": [3.9, 3.2, 2.8], "range_without_RPBE": [0.3, 0.3, 0.2]}}, "backward": {"rev-vdW-DF2_zero_point_change_to_the_top_eV": -0.01, "rev-vdW-DF2_prefactor_over_the_top_at_300_°C_per_s": "1.1e+12", "log10_rate_constant_per_s": {"rev-vdW-DF2": [-0.3, 1.9, 3.4], "r²SCAN+rVV10": [1.1, 3.0, 4.4], "optB88-vdW": [-2.7, -0.1, 1.7], "RPBE": [-5.2, -2.2, -0.1], "range": [6.3, 5.2, 4.5], "range_without_RPBE": [3.8, 3.1, 2.7]}}}, "in_rev-vdW-DF2": {"apart": {"Al(CH3CH(CH2)CH3)3*": "Al to 1 Al and 2 Ru; C to 1 Ru; H to 1 Ru", "RuF5*": "Ru to 2 Al and 1 Ru; F to 1 Al (×4)", "Al(CH3CH(CH2)CH3)3F*": "H to 1 Ru; F to 1 Al", "RuF4*": "Ru to 4 Al and 1 Ru; F to 1 Al (×4)"}, "along_the_path": {"before": {"eV_against_the_top_on_the_structures_mesh": -0.2, "parting_Ru41–F46_Å": 2.15, "forming_Al1–F46_Å": 3.42, "bonded": "Al to 1 Al and 2 Ru; H to 1 Ru (×2); C to 1 Ru; Ru to 1 Al and 1 Ru; F to 1 Al (×4)"}, "top": {"eV_against_the_top_on_the_structures_mesh": 0.0, "parting_Ru41–F46_Å": 2.15, "forming_Al1–F46_Å": 3.04, "bonded": "Al to 2 Al and 2 Ru; C to 1 Al; H to 1 Ru (×2); C to 1 Ru; Ru to 2 Al and 1 Ru; F to 1 Al (×4)"}, "after": {"eV_against_the_top_on_the_structures_mesh": -1.17, "parting_Ru41–F46_Å": 3.29, "forming_Al1–F46_Å": 1.84, "bonded": "Al to 1 Al and 2 Ru; C to 1 Al and 2 Ru; H to 1 Ru (×3); C to 1 Ru (×2); Ru to 1 Al and 1 Ru; F to 1 Al (×4)"}}, "at_the_top": {"bonds_to_the_slab_Å": {"Al1–Ru(s)": [2.59, 2.67], "Al1–Al(s)": [2.67, 3.06], "C2–Al(s)": [2.16], "H6–Ru(s)": [1.96], "C15–Ru(s)": [2.42], "H17–Ru(s)": [1.92], "Ru41–Ru(s)": [2.29], "Ru41–Al(s)": [3.07, 3.14], "F42–Al(s)": [1.87], "F44–Al(s)": [1.84], "F45–Al(s)": [1.87], "F46–Al(s)": [1.85]}, "own_bonds_Å": {"Al1–C2": 2.54, "C2–H3": 1.15, "C2–C5": 1.54, "C5–H6": 1.15, "C5–C7": 1.53, "C5–C11": 1.53, "Al1–C15": 2.03, "C15–H17": 1.15, "C15–C18": 1.54, "C18–C20": 1.53, "C18–C24": 1.53, "Al1–C28": 2.0, "C28–C31": 1.55, "C31–C33": 1.53, "C31–C37": 1.53, "Ru41–F42": 2.06, "Ru41–F43": 1.95, "Ru41–F44": 2.13, "Ru41–F45": 2.07, "Ru41–F46": 2.15}, "bader_charge_e": -2.36, "bader_charges_e": {"Al1": 2.03, "C2": -0.67, "C5": 0.06, "C7": 0.02, "C11": 0.02, "C15": -0.69, "C18": 0.09, "C20": 0.01, "C24": 0.02, "C28": -0.64, "C31": 0.08, "C33": 0.03, "C37": 0.01, "Ru41": 1.33, "F42": -0.79, "F43": -0.6, "F44": -0.8, "F45": -0.79, "F46": -0.81}, "work_function_eV": {"clean": 4.91, "with_it": 4.95}, "d_band_centre_of_the_bonded_atoms_when_clean_eV": -0.83, "largest_move_of_a_slab_atom_Å": 0.41, "wavenumbers_cm-1": "129i 48 57 63 69 77 85 88 92 96 102 109 110 115 120 147 154 156 164 167 177 192 198 201 206 222 229 241 247 258 278 283 293 318 323 324 331 341 344 357 368 377 381 386 398 400 419 424 438 450 514 525 537 541 569 605 613 802 812 816 875 878 888 913 923 930 935 940 942 959 997 1014 1019 1048 1061 1091 1120 1125 1139 1146 1151 1153 1177 1204 1206 1274 1281 1297 1299 1300 1314 1335 1341 1348 1356 1358 1362 1364 1369 1389 1416 1417 1422 1426 1431 1439 1443 1445 1447 1449 1451 2357 2382 2412 2620 2762 2831 2866 2905 2909 2915 2922 2929 2931 2932 2952 2956 2972 2983 2987 2989 2992 3000 3004 3006 3008 3013 3041", "structure_Å": "Al1 0.00 0.00 2.09; C2 -1.69 1.89 2.14; H3 -2.83 1.92 1.96; H4 -1.72 1.17 2.99; C5 -1.29 3.27 2.68; H6 -1.39 4.05 1.85; C7 0.14 3.38 3.22; H8 0.21 2.93 4.21; H9 0.42 4.44 3.31; H10 0.88 2.89 2.57; C11 -2.26 3.73 3.77; H12 -3.31 3.65 3.46; H13 -2.08 4.77 4.07; H14 -2.12 3.09 4.66; C15 -1.38 -1.43 2.49; H16 -0.70 -2.09 3.07; H17 -1.68 -2.21 1.69; C18 -2.70 -1.23 3.27; H19 -3.27 -0.39 2.83; C20 -3.58 -2.47 3.19; H21 -3.82 -2.72 2.12; H22 -4.55 -2.34 3.69; H23 -3.07 -3.35 3.61; C24 -2.41 -0.89 4.74; H25 -1.80 0.02 4.84; H26 -1.85 -1.71 5.22; H27 -3.34 -0.73 5.30; C28 1.19 0.23 3.69; H29 1.18 -0.79 4.12; H30 0.62 0.85 4.39; C31 2.66 0.71 3.59; H32 2.78 1.33 2.67; C33 3.05 1.59 4.79; H34 4.10 1.91 4.71; H35 2.42 2.49 4.85; H36 2.94 1.03 5.73; C37 3.61 -0.47 3.49; H38 4.65 -0.14 3.33; H39 3.34 -1.15 2.66; H40 3.58 -1.08 4.41; Ru41 1.17 -4.79 1.95; F42 0.84 -6.82 2.00; F43 1.22 -4.41 3.87; F44 3.24 -5.23 2.10; F45 -0.87 -4.39 1.87; F46 1.46 -2.65 1.88; Al(s) 1.26 -2.00 0.16; Al(s) -1.11 1.41 0.11; Ru(s) 1.36 0.56 -0.04; Ru(s) -1.24 -1.26 0.08; Ru(s) -1.23 4.06 -0.10; Al(s) -1.21 -3.90 0.10; Al(s) 1.18 -7.33 0.24; Ru(s) 1.42 -4.69 -0.32; Al(s) 3.85 -5.54 0.39"}}, "notes": ["Whatever has over nine atoms other than H is in a wider cell than the rest. Each energy is taken against its own cell's clean slab.", "Past the top further bonds part, to give Al(CH3CH(CH2)CH3)2F* + RuF4* + CH3CH(CH2)CH3*, so the path doesn't end at the equation's products, and any backward rate follows only from detailed balance."], "notes_on_the_results": {"doubts": ["RuF4* has a moment, but r²SCAN+rVV10 would make the whole slab a magnet. So that method ran without spin, and its energy includes rev-vdW-DF2's change with spin, of -0.00 eV."]}, "run_times": ["a search for a fragment's poses with the learned potential PET-MAD (152 atoms): 2,603 s on 16 vCPUs (Intel Xeon).", "a search for a step's saddles with the learned potential PET-MAD (158 atoms): 5,357 s on 16 vCPUs (Intel Xeon).", "rev-vdW-DF2 search for a saddle and its ends in our DFT code, with the learned potential PET-MAD choosing the steps, 2 runs (158 atoms): 1,244 to 3,894 s each on 16 vCPUs (AMD EPYC, Intel Xeon).", "rev-vdW-DF2 relaxation of a slab in our DFT code (112 atoms): 59 s on 16 vCPUs (Intel Xeon).", "rev-vdW-DF2 single point on a slab in our DFT code, with a search for lower electronic states, 2 runs (112 atoms): 43 to 1,091 s each on 16 vCPUs (AMD EPYC, Intel Xeon).", "r²SCAN+rVV10 single point on a slab in our DFT code, with a search for lower electronic states, 2 runs (112 to 158 atoms): 177 to 450 s each on 16 vCPUs (AMD EPYC).", "optB88-vdW single point on a slab in our DFT code, with a search for lower electronic states, 2 runs (112 to 158 atoms): 137 to 302 s each on 16 vCPUs (Intel Xeon).", "RPBE single point on a slab in our DFT code, with a search for lower electronic states, 2 runs (112 to 158 atoms): 69 to 154 s each on 16 vCPUs (AMD EPYC, Intel Xeon).", "searches for saddles and their ends with a learned potential, and not DFT (158 atoms): 37 s on one shared H100.", "rev-vdW-DF2 single point on a slab in our DFT code, with a search for lower electronic states (158 atoms): 378 s on 32 vCPUs (Intel Xeon).", "rev-vdW-DF2 force constants of an adsorbate by finite differences in our DFT code, 8 runs (158 atoms): 1,602 to 3,031 s each on 16 vCPUs (AMD EPYC, Intel Xeon)."]}